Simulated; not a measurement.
{"material": "HfO2 with Sr on 6.25% of the cation sites and compensating vacancies on 3.12% of the O sites, with the dopants in quasi-random arrangement 3, stress-free", "series": ["HfO2 with 2 Sr on cation sites and 2 anion vacancies, in a cell of 32 formula units, stress-free: the dopants' arrangement changes"], "method": "Plane-wave PAW DFT in our DFT code, with static nuclei, in a neutral periodic cell of 32 formula units, Hf30Sr2O62. Structures were searched with the learned potential PET-MAD, which also proposed the steps, and relaxed on r²SCAN+rVV10's forces at the k-point (¼, ¼, ¼). Values in r²SCAN, PBEsol and LDA are each relaxed again in that functional, on its own lattice, and HSE06's are single points on the r²SCAN+rVV10 structures. Energies, gaps and charges are taken on four k-points that include Γ, after a search for lower electronic states, which also tries spin in the main method, and in the others if the gap is narrow. A gap is between the last filled and the first empty level there, a defect's included. The smooth cutoff is centred at 570 eV, or 510 eV in HSE06. The cell's edges are free and its angles held. The polar phase's long axis is a, its polar and spacer layers alternate along b, and its polar axis is c. Space groups are those of the pure oxides. The starting state was tested for a plateau by relaxing its atoms further, towards 0.001 eV/Å, and then its cell if they moved, and any fall of over 0.5 meV per formula unit was kept. The reversed states and any minimum on a route weren't tested so. The cations are in one fixed quasi-random arrangement. Coordinations are Hoppe's effective ones, with their weighted bond lengths. The dopants' and vacancies' sites aren't searched again in the reversed state, so it can differ in energy. Uniform reversal is a climbing elastic band on which the rows of anions along c are held in step, as is the ions' net shift along a and b. The atoms are otherwise free. A barrier is its top over the starting state. That top wasn't tested for a second unstable direction, so a lower way may lie beside it. The polarisation is half the charge that a reversal moves along c, by Berry phases. Those phases, and the images' and the reversed state's energies, are at (¼, ¼, ¼). The steepest slope is the field along c at which the band's own path would run downhill throughout. Nothing is relaxed in a field, so it only estimates the intrinsic coercive field. Real films switch by nuclei and moving walls, at lower fields. The free path holds no atoms, and its barrier depends on the cell's size. It was searched with PET-MAD, on which its way between the saddles rests. The other methods have only the saddle that is highest in the main one.", "known_errors": ["The checks against measurements give mean differences, for r²SCAN+rVV10 unless another method is named. Our marks were set beforehand. A value's is in brackets, and changes between compositions or stresses have to be within 50% of their size, with 80% going the right way.", "The polarisation by the tetragonal route, against spontaneous ones inferred from Y-doped HfO2 films: 12% off on 3 values (mark 20%). This met our marks.", "That polarisation, against √3 times the remanent one of (111) HfO2 films with Ce, Y or Zr: 2.1 times as large on 5 values (mark 20%); the changes are 46% off; 2 of 2 go the right way. This missed our marks. A remanent value counts only the part of a film that is polar and switches.", "The steepest slope of a uniform reversal's energy against its polarisation, on the route where it's least, against the coercive fields along c of (111) HfO2 films with Ce, Y or Zr: 7.7 times as large on 5 values (mark 50%). This missed our marks. Films switch by nuclei and moving walls.", "Barriers have no measured values. Other dopants weren't checked, nor the effects of vacancies or strain.", "VASP's r²SCAN+rVV10 differs by 4% on 22 barriers (of 74 meV per formula unit on average).", "In undoped crystals, on 24 barriers (of 106 meV per formula unit on average), the differences from the RPA are 5% for r²SCAN+rVV10, 7% for r²SCAN, 5% for PBEsol, 9% for LDA and 12% for HSE06.", "The free path is searched twice, the second time harder, and the lower sound one is kept. ", "Our DFT code warns that the Berry phases' mesh is coarse, but 2×2×4 k-points changed 15 polarisations by 0.3% at most.", "Another quasi-random arrangement of the dopants changed 48 uniform barriers by 11% on average, and 37 meV per formula unit at most."], "starting_state": {"r²SCAN+rVV10": {"a_b_c_A": [5.26, 5.03, 5.087], "volume_per_cation_site_A3": 33.65, "by_element": {"Sr": {"coordination": 6.2, "bond_A": 2.44, "bader_charge_e": 1.59}, "Hf": {"coordination": 6.5, "bond_A": 2.123, "bader_charge_e": 2.72}, "O": {"coordination": 3.3, "bond_A": 2.126, "bader_charge_e": -1.37}}, "mean_anion_shifts_from_fluorite_A": {"tetragonal_along_a": 0.342, "polar_along_c": 0.278, "antipolar_along_c": 0.282}}, "gap_eV": {"r²SCAN+rVV10": 4.15, "HSE06": 5.26}}, "uniform_reversal": {"by the tetragonal structure": {"motion": "The threefold oxygens go back through their fluorite sites, and the same layers end polar.", "barrier_meV_per_formula_unit": {"r²SCAN+rVV10": 60.1, "r²SCAN": 58.3, "PBEsol": 53.7, "LDA": 52.6, "HSE06": 51.4}, "polarisation_uC_per_cm2": {"r²SCAN+rVV10": 44.8, "r²SCAN": 43.1, "PBEsol": 45.0, "LDA": 47.0}, "steepest_slope_as_a_field_there_and_back_MV_per_cm": {"r²SCAN+rVV10": [18.0, 14.5], "r²SCAN": [18.4, 13.0], "PBEsol": [16.3, 14.0], "LDA": [15.4, 16.3]}, "reversed_state's_energy_meV_per_formula_unit": {"r²SCAN+rVV10": 48.8, "r²SCAN": 46.0, "PBEsol": 41.5, "LDA": 42.9}, "r²SCAN+rVV10": {"tetragonal_minimum": "a distorted one, in which only 31% of the Hf and Zr that could have eight bonds keep them", "anions'_mean_travel_against_the_cations_A": 0.496, "effective_charge_of_an_anion_over_that_travel_e": -1.96, "images": {"charge_switched_uC_per_cm2": [0.0, 5.5, 11.5, 19.3, 24.9, 30.3, 35.2, 43.1, 52.3, 62.2, 72.0, 81.5, 89.5], "energy_meV_per_formula_unit": [0.0, 10.7, 32.6, 43.1, 34.8, 18.5, 10.1, 20.8, 41.2, 55.9, 60.2, 54.8, 48.8], "largest_force_left_eV_per_A": 0.04}}, "top": {"r²SCAN+rVV10": {"a_b_c_A": [5.215, 5.089, 5.089], "volume_per_cation_site_A3": 33.77, "by_element": {"Sr": {"coordination": 6.7, "bond_A": 2.414, "bader_charge_e": 1.59}, "Hf": {"coordination": 6.3, "bond_A": 2.123, "bader_charge_e": 2.73}, "O": {"coordination": 3.2, "bond_A": 2.131, "bader_charge_e": -1.37}}, "mean_anion_shifts_from_fluorite_A": {"tetragonal_along_a": 0.284, "polar_along_c": -0.114, "antipolar_along_c": -0.09}}, "gap_eV": {"r²SCAN+rVV10": 4.29, "HSE06": 5.42}}}, "with the layers changing roles": {"motion": "The spacer layers turn polar as the polar ones turn into spacers. Halfway is the Pbcn structure, or the tetragonal one where the antipolar shift vanishes.", "barrier_meV_per_formula_unit": {"r²SCAN+rVV10": 75.0, "r²SCAN": 72.5, "PBEsol": 68.8, "LDA": 69.7, "HSE06": 67.0}, "polarisation_uC_per_cm2": {"r²SCAN+rVV10": 45.1, "r²SCAN": 43.2, "PBEsol": 45.1, "LDA": 47.3}, "steepest_slope_as_a_field_there_and_back_MV_per_cm": {"r²SCAN+rVV10": [13.6, 11.7], "r²SCAN": [13.9, 11.8], "PBEsol": [12.6, 10.7], "LDA": [12.1, 9.8]}, "reversed_state's_energy_meV_per_formula_unit": {"r²SCAN+rVV10": 41.5, "r²SCAN": 38.7, "PBEsol": 39.3, "LDA": 43.5}, "antipolar_shift_near_halfway_A": {"r²SCAN+rVV10": 0.06, "r²SCAN": 0.08, "PBEsol": 0.06, "LDA": 0.06}, "r²SCAN+rVV10": {"anions'_mean_travel_against_the_cations_A": 0.5, "effective_charge_of_an_anion_over_that_travel_e": -1.96, "images": {"charge_switched_uC_per_cm2": [0.0, 3.2, 7.1, 12.1, 18.3, 26.1, 35.5, 43.4, 53.1, 61.4, 68.1, 75.4, 80.8, 85.5, 90.3], "energy_meV_per_formula_unit": [0.0, 2.0, 9.1, 22.6, 39.4, 54.1, 59.2, 58.0, 62.7, 71.4, 75.0, 69.1, 57.2, 46.3, 41.5], "largest_force_left_eV_per_A": 0.04}}, "top": {"r²SCAN+rVV10": {"a_b_c_A": [5.208, 5.097, 5.089], "volume_per_cation_site_A3": 33.77, "by_element": {"Sr": {"coordination": 6.5, "bond_A": 2.415, "bader_charge_e": 1.59}, "Hf": {"coordination": 6.2, "bond_A": 2.12, "bader_charge_e": 2.73}, "O": {"coordination": 3.2, "bond_A": 2.128, "bader_charge_e": -1.37}}, "mean_anion_shifts_from_fluorite_A": {"tetragonal_along_a": 0.288, "polar_along_c": -0.088, "antipolar_along_c": 0.122}}, "gap_eV": {"r²SCAN+rVV10": 4.23, "HSE06": 5.34}}}, "across the cation planes": {"motion": "The threefold oxygens go on through a plane of cations, by the Pbcm structure. That moves charge the opposite way to the other two routes.", "barrier_meV_per_formula_unit": {"r²SCAN+rVV10": 155.4, "r²SCAN": 163.7, "PBEsol": 155.8, "LDA": 153.3, "HSE06": 181.2}, "polarisation_uC_per_cm2": {"r²SCAN+rVV10": 63.1, "r²SCAN": 64.6, "PBEsol": 63.5, "LDA": 63.1}, "steepest_slope_as_a_field_there_and_back_MV_per_cm": {"r²SCAN+rVV10": [19.5, 20.0], "r²SCAN": [19.1, 21.8], "PBEsol": [19.2, 20.2], "LDA": [19.8, 20.9]}, "reversed_state's_energy_meV_per_formula_unit": {"r²SCAN+rVV10": 0.0, "r²SCAN": 0.0, "PBEsol": 0.0, "LDA": 0.0}, "r²SCAN+rVV10": {"anions'_mean_travel_against_the_cations_A": 0.675, "effective_charge_of_an_anion_over_that_travel_e": -2.03, "images": {"charge_switched_uC_per_cm2": [0.0, 7.6, 18.1, 31.0, 46.4, 63.5, 80.3, 95.6, 108.2, 118.6, 126.2], "energy_meV_per_formula_unit": [0.0, 9.6, 45.0, 95.8, 138.2, 155.4, 138.0, 96.4, 46.2, 9.8, 0.0], "largest_force_left_eV_per_A": 0.06}}, "top": {"r²SCAN+rVV10": {"a_b_c_A": [5.288, 4.996, 4.994], "volume_per_cation_site_A3": 32.98, "by_element": {"Sr": {"coordination": 6.5, "bond_A": 2.465, "bader_charge_e": 1.59}, "Hf": {"coordination": 6.0, "bond_A": 2.108, "bader_charge_e": 2.71}, "O": {"coordination": 3.0, "bond_A": 2.102, "bader_charge_e": -1.36}}, "mean_anion_shifts_from_fluorite_A": {"tetragonal_along_a": 0.338, "polar_along_c": 0.606, "antipolar_along_c": 0.606}}, "gap_eV": {"r²SCAN+rVV10": 3.68, "HSE06": 4.76}}}}, "easiest_uniform_route": {"r²SCAN+rVV10": "by the tetragonal structure", "r²SCAN": "by the tetragonal structure", "PBEsol": "by the tetragonal structure", "LDA": "by the tetragonal structure", "HSE06": "by the tetragonal structure"}, "lowest_free_path_found": {"search": "PET-MAD relaxed 14 paths, towards 3 reversed states. The one that was kept, by its r²SCAN+rVV10 top, began as the route across the cation planes, taken by single rows of oxygen. It has 11 high summits in PET-MAD, of which r²SCAN+rVV10 refined 2.", "barrier_meV_per_formula_unit": {"r²SCAN+rVV10": 32.1, "r²SCAN": 35.1, "PBEsol": 31.8, "LDA": 31.3, "HSE06": 38.3}, "PET-MAD": {"deepest_well_on_the_way_under_both_polar_states_meV_per_formula_unit": 11}, "r²SCAN+rVV10": {"barrier_eV_per_cell": 1.03, "barrier_over_the_lowest_uniform_one": 0.53, "rows_of_oxygen_at_the_top": {"under a fifth of the way": 0, "on their way": 2, "over four fifths of the way": 6}}, "top": {"r²SCAN+rVV10": {"a_b_c_A": [5.247, 5.011, 5.093], "volume_per_cation_site_A3": 33.48, "by_element": {"Sr": {"coordination": 6.2, "bond_A": 2.442, "bader_charge_e": 1.59}, "Hf": {"coordination": 6.5, "bond_A": 2.123, "bader_charge_e": 2.71}, "O": {"coordination": 3.3, "bond_A": 2.125, "bader_charge_e": -1.36}}, "mean_anion_shifts_from_fluorite_A": {"tetragonal_along_a": 0.302, "polar_along_c": 0.84, "antipolar_along_c": 0.837}}, "gap_eV": {"r²SCAN+rVV10": 4.06, "HSE06": 5.18}}}, "changes": {"from": "HfO2 with Sr on 6.25% of the cation sites and compensating vacancies on 3.12% of the O sites, stress-free", "the barrier to uniform reversal by the tetragonal structure, in meV per formula unit": {"r²SCAN+rVV10": -12.4, "PBEsol": -10.5, "HSE06": -11.3, "methods_agree_on_the_sign": "yes among these, but there is no value in r²SCAN and LDA", "note": "The other case's record lists a doubt on this."}, "the barrier to uniform reversal with the layers changing roles, in meV per formula unit": {"r²SCAN+rVV10": 5.1, "r²SCAN": 6.9, "PBEsol": 4.8, "LDA": 3.2, "HSE06": 6.5, "methods_agree_on_the_sign": "yes", "note": "The other case's record lists a doubt on this."}, "the barrier to uniform reversal across the cation planes, in meV per formula unit": {"r²SCAN+rVV10": 12.1, "r²SCAN": 11.4, "PBEsol": 12.8, "LDA": 11.3, "HSE06": 15.9, "methods_agree_on_the_sign": "yes"}, "the barrier on the lowest free path found, in meV per formula unit": {"r²SCAN+rVV10": 9.2, "r²SCAN": 6.9, "PBEsol": 6.9, "LDA": 8.2, "HSE06": 5.1, "methods_agree_on_the_sign": "yes"}, "the polarisation that reverses by the tetragonal structure, in μC/cm²": {"r²SCAN+rVV10": 3.8, "r²SCAN": 3.5, "PBEsol": 3.3, "methods_agree_on_the_sign": "yes among these, but there is no value in LDA", "note": "The other case's record lists a doubt on this."}, "the polarisation that reverses across the cation planes, in μC/cm²": {"r²SCAN+rVV10": 0.1, "r²SCAN": 0.2, "PBEsol": 0.2, "LDA": 0.1, "methods_agree_on_the_sign": "too close to tell"}}, "r²SCAN+rVV10_structure_at_the_top_by_the_tetragonal_structure": {"cell_A": [[10.431, 0.0, 0.0], [0.0, 10.177, 0.0], [0.0, 0.0, 10.179]], "fractional_positions": {"Sr": "0.9875 0.9903 0.0064; 0.2435 0.2522 0.5141", "Hf": "0.9885 0.0088 0.5316; 0.9930 0.2236 0.2599; 0.0043 0.2470 0.7705; 0.0096 0.4956 0.0275; 0.9877 0.5013 0.5256; 0.0058 0.7456 0.2768; 0.0221 0.7396 0.7568; 0.2501 0.9952 0.2687; 0.2610 0.0215 0.7757; 0.2425 0.2451 0.0285; 0.2702 0.5181 0.2623; 0.2653 0.5129 0.7888; 0.2349 0.7544 0.0217; 0.2525 0.7536 0.5253; 0.4938 0.0023 0.0286; 0.4856 0.0052 0.5268; 0.5059 0.2369 0.2776; 0.5051 0.2568 0.7736; 0.4970 0.5027 0.0333; 0.4836 0.5060 0.5310; 0.5174 0.7382 0.2918; 0.5176 0.7487 0.7824; 0.7538 0.9968 0.2792; 0.7388 0.0159 0.7666; 0.7335 0.2381 0.0260; 0.7388 0.2501 0.5247; 0.7722 0.4930 0.2744; 0.7677 0.5136 0.7844; 0.7407 0.7382 0.0402; 0.7508 0.7455 0.5331", "O": "0.1433 0.1185 0.1478; 0.0973 0.1035 0.3849; 0.1241 0.0985 0.6524; 0.1194 0.1418 0.8905; 0.0993 0.3617 0.1519; 0.0766 0.3624 0.6256; 0.1661 0.3820 0.8948; 0.1517 0.6119 0.1391; 0.1159 0.5824 0.3922; 0.1511 0.6191 0.6539; 0.1111 0.6269 0.9009; 0.0983 0.8472 0.1364; 0.1709 0.8388 0.3646; 0.0879 0.8457 0.6017; 0.1524 0.8699 0.8663; 0.3939 0.1428 0.1374; 0.3667 0.1120 0.3804; 0.3953 0.1353 0.6519; 0.3600 0.1488 0.8948; 0.3420 0.3982 0.1202; 0.4028 0.3842 0.3753; 0.3452 0.4120 0.6424; 0.4248 0.4050 0.8775; 0.3977 0.6384 0.1543; 0.3643 0.6279 0.3998; 0.4055 0.6568 0.6452; 0.3651 0.6479 0.9003; 0.3369 0.9007 0.1141; 0.4131 0.8721 0.3887; 0.3313 0.9036 0.6238; 0.4231 0.9021 0.8676; 0.6363 0.1029 0.1489; 0.6072 0.1108 0.3991; 0.6352 0.1248 0.6446; 0.6014 0.1233 0.8972; 0.5870 0.3493 0.1229; 0.6704 0.3499 0.3642; 0.5834 0.3587 0.6160; 0.6728 0.3635 0.8739; 0.6481 0.6030 0.1604; 0.6156 0.6116 0.4136; 0.6510 0.6259 0.6618; 0.6149 0.6214 0.9096; 0.5844 0.8507 0.1349; 0.6645 0.8546 0.3884; 0.6016 0.8752 0.6422; 0.6873 0.8744 0.8990; 0.8703 0.1281 0.1508; 0.8527 0.1228 0.4008; 0.8816 0.1419 0.6432; 0.8495 0.1394 0.8847; 0.8463 0.3803 0.1174; 0.9312 0.3773 0.3741; 0.8250 0.4017 0.6190; 0.9254 0.4095 0.8645; 0.9038 0.6165 0.1522; 0.8590 0.6249 0.4024; 0.8976 0.6324 0.6478; 0.8660 0.6661 0.8969; 0.8421 0.8620 0.1546; 0.9104 0.8748 0.3985; 0.8586 0.8844 0.6703"}}, "run_times": ["tighter r²SCAN+rVV10 relaxations of the phases in our DFT code, 4 runs (94 atoms): 73 to 200 s each on 8 vCPUs (AMD EPYC, Intel Xeon).", "one route's r²SCAN+rVV10 relaxations and elastic bands in our DFT code, with starts and steps from PET-MAD, 4 runs (94 atoms): 1,110 to 3,731 s each on 8 vCPUs (Intel Xeon).", "a search for paths with PET-MAD, and its r²SCAN+rVV10 saddles in our DFT code, 2 runs (94 atoms): 2,454 to 7,143 s each on 16 vCPUs (Intel Xeon).", "r²SCAN+rVV10 single points in our DFT code, with a search for lower electronic states and Bader charges (94 atoms): 1,367 s on 8 vCPUs (AMD EPYC).", "the phases, bands and saddle relaxed again in r²SCAN, in our DFT code, with steps from PET-MAD (94 atoms): 3,414 s on 8 vCPUs (Intel Xeon).", "tighter r²SCAN relaxations of the phases in our DFT code (94 atoms): 305 s on 8 vCPUs (Intel Xeon).", "r²SCAN single points in our DFT code, with a search for lower electronic states (94 atoms): 1,394 s on 8 vCPUs (Intel Xeon).", "the phases, bands and saddle relaxed again in PBEsol, in our DFT code, with steps from PET-MAD (94 atoms): 1,662 s on 8 vCPUs (AMD EPYC).", "tighter PBEsol relaxations of the phases in our DFT code (94 atoms): 323 s on 8 vCPUs (Intel Xeon).", "PBEsol single points in our DFT code, with a search for lower electronic states (94 atoms): 237 s on 8 vCPUs (Intel Xeon).", "the phases, bands and saddle relaxed again in LDA, in our DFT code, with steps from PET-MAD (94 atoms): 1,887 s on 8 vCPUs (Intel Xeon).", "tighter LDA relaxations of the phases in our DFT code (94 atoms): 201 s on 8 vCPUs (Intel Xeon).", "LDA single points in our DFT code, with a search for lower electronic states (94 atoms): 128 s on 8 vCPUs (AMD EPYC).", "HSE06 single points in our DFT code, with a search for lower electronic states, 2 runs (94 atoms): 14 to 72 s each on one H100.", "r²SCAN+rVV10 single points in our DFT code, with a search for lower electronic states and Berry phases (94 atoms): 8,202 s on 8 vCPUs (Intel Xeon).", "r²SCAN single points in our DFT code, with a search for lower electronic states and Berry phases (94 atoms): 2,678 s on 8 vCPUs (Intel Xeon).", "PBEsol single points in our DFT code, with a search for lower electronic states and Berry phases (94 atoms): 962 s on 8 vCPUs (Intel Xeon).", "LDA single points in our DFT code, with a search for lower electronic states and Berry phases (94 atoms): 433 s on 8 vCPUs (AMD EPYC)."]}